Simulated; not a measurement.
{"formula": "Rb3ErSc2S6", "space_group": "C2/m", "property": "relaxed structure and formation energy", "method": {"name": "r²SCAN+rVV10", "program": "our DFT code"}, "notes": ["A learned potential took the relaxation's first steps, and DFT finished it. No distortion of lower symmetry was looked for, except any that an order of spins or orbitals brings, so the crystal may be unstable against one.", "The hull is built from a list of measured and predicted phases of these elements, in the same method. Most of those were relaxed by a learned potential and then loosely by DFT, which in a few left the potential's cell as it was.", "A label such as Rb1 counts that element's sites, in the structure's order.", "The formation energy is relative to bcc Rb, hcp Er (taken without spin, though weak 5d moments would lower that metal by about 20 meV per atom in r²SCAN with 4f frozen), hcp Sc (ferromagnetic in r²SCAN+rVV10, unlike the real metal; the moments lower that metal by about 40 meV per Sc atom) and orthorhombic S₈.", "Our list of phases has no other structure of this formula, so none was compared.", "Er is calculated as trivalent, with its 4f electrons held in the core, so their moment and levels are left out. Its PAW file is pslibrary's, regenerated with an added f projector that was set by agreement with VASP.", "Holding 4f in the core leaves false steps in formation energy from one lanthanide to the next. The energy above the hull mostly cancels these steps. A frozen 4f shell overstates the lanthanides' contraction. In our r²SCAN tests against measured cells, insulators' volumes were typically 2% too large with Pr or Nd and 1 to 2% too small with Dy to Tm, against 0.5% too large with Y, La or Lu.", "The gap in r²SCAN+rVV10 is usually too narrow, but the 4f levels that are left out, above all Pr's and Tb's, can really lie inside a wide gap, and make the real one narrower still."], "structure": {"cell": {"a": 6.733, "b": 11.661, "c": 7.897, "beta": 106.53}, "sites": [["Rb", "2a", 0, 0, 0], ["Rb", "4g", 0, 0.3355, 0], ["Er", "2d", 0, 0.5, 0.5], ["Sc", "4h", 0, 0.1668, 0.5], ["S", "4i", 0.2189, 0, 0.6864], ["S", "8j", 0.234, 0.3284, 0.6873]], "relaxed_in": "r²SCAN+rVV10", "before_relaxation": {"source": "a calculated one from the Alexandria database", "space_group": "C2/m", "cell": {"a": 6.808, "b": 11.792, "c": 7.962, "beta": 106.57}, "sites": [["Rb", "2a", 0, 0, 0], ["Rb", "4g", 0, 0.3349, 0], ["Er", "2d", 0, 0.5, 0.5], ["Sc", "4h", 0, 0.1668, 0.5], ["S", "4i", 0.2182, 0, 0.685], ["S", "8j", 0.2336, 0.3283, 0.6855]]}}, "values": {"formation_energy_eV_per_atom": -2.072, "energy_above_hull_meV_per_atom": 5, "band_gap_eV": 2.23, "gap_is_direct": false, "least_direct_gap_eV": 2.72, "density_g_per_cm3": 3.94, "volume_Å3_per_atom": 24.77, "magnetic_order_without_4f_moments": "none", "dimensions_of_bonding": 3, "is_polar": false, "nearest_neighbours_Å": {"Sc–S": 2.63, "Er–S": 2.71, "Rb–S": 3.22}, "neighbours": {"Rb1": "6 S (2 at 3.22 and 4 at 3.29 Å)", "Rb2": "6 S (2 at 3.23, 2 at 3.28 and 2 at 3.29 Å)", "Er": "6 S at 2.71 Å [ErS₆ octahedron, angles 85 to 95°]", "Sc": "6 S at 2.63 Å [ScS₆ octahedron, angles 84 to 94°]", "S1": "2 Sc at 2.63 Å, 1 Er at 2.71 Å and 3 Rb (1 at 3.22 and 2 at 3.28 Å)", "S2": "2 Sc at 2.63 Å, 1 Er at 2.71 Å and 3 Rb (1 at 3.23 and 2 at 3.29 Å)"}, "shortest_distances_of_other_pairs_Å": {"Rb–Rb": 3.84, "Er–Sc": 3.89, "Sc–Sc": 3.89}, "lowest_mixture_of_other_formulas": [{"formula": "RbScS2", "space_group": "R-3m", "share_of_atoms": 0.667, "formation_energy_eV_per_atom": -2.024}, {"formula": "RbErS2", "space_group": "R-3m", "share_of_atoms": 0.333, "formation_energy_eV_per_atom": -2.182, "structure_is_from": "the Materials Project"}], "energy_above_that_mixture_meV_per_atom": 5}, "notes_on_the_results": {"notes": ["Through its 6 S, Er shares edges with 6 Sc. Through its 6 S, Sc shares edges with 3 Er and 3 Sc. That count leaves out Rb.", "No moments survive from a start with parallel spins.", "The band gap is indirect, from Γ to the zone-boundary point k = (0, 1, 0). The least direct gap lies at a point near k = (0.48, 0.36, −0.48). Here k is in the reciprocal axes of the conventional cell."], "on_the_method": {"known_error": "On compounds with a large volume per atom in our tests, it missed measured formation enthalpies by 0.06 eV per atom and volumes by 1.7% on average. Its competing phases and elements may have used any of our builds. Put on one zero, their energies agreed within 0.13 meV per atom in nine of ten, but about one magnetic run in fifty ended in another state."}}, "run_times": {"relaxation_and_ground_state": ["The learned potential PET-OMat, first guess at the structure, which DFT may not use (12 atoms): 8 s on 4 vCPUs (AMD EPYC).", "Our DFT code, r²SCAN+rVV10 single point (12 atoms, 40 k-points, spin-polarised): 30 s on 4 vCPUs (AMD EPYC).", "Our DFT code, r²SCAN+rVV10 single point (12 atoms, 180 k-points): 7 s on 16 vCPUs (Intel Xeon).", "Our DFT code, r²SCAN+rVV10 relaxation (12 atoms, 40 k-points, 4 steps): 9 s on 16 vCPUs (Intel Xeon).", "Our DFT code, r²SCAN+rVV10 single point with band energies (12 atoms, 32 k-points, bands at 76 k-points): 10 s on 16 vCPUs (Intel Xeon).", "Our DFT code, r²SCAN+rVV10 single point with band energies, 2 runs (12 atoms, 32 k-points): 15 s (bands at 18 k-points) and 16 s (bands at 27 k-points) on 4 vCPUs (Intel Xeon).", "Together these used 12 vCPU-minutes."]}}